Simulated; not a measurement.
{"formula": "ScVCo", "space_group": "Imma", "property": "Bader charges", "method": {"name": "r²SCAN, with Bader's analysis of the density", "program": "our DFT code", "known_error": "In our tests on over 100 crystals, our DFT code's and VASP's mean charges of an element differed by 0.01 e in the median, and by about 0.3 e at most, in perchlorates, where our DFT code's match a calculation with all the electrons."}, "notes": ["A Bader charge is not an oxidation state: in a salt it's usually smaller, and in an alloy it also counts how the atoms share the space.", "Our own script averages the atoms' charges, and gives any maximum of the density on a bond between two like atoms of a non-metal or metalloid to those atoms.", "Electrons between the atoms, as in an electride, count as an atom's unless the density has a maximum there.", "The remaining notes are on the crystal's structure and ground state.", "r²SCAN puts the magnetic metals Cr, Fe and Co too low in energy beside many of their compounds, so one that has been made can seem unstable, most of all where that element is among its competing phases."], "caution": "The crystal's structure or ground state is in some doubt; see the notes after the results.", "structure": {"cell": {"a": 5.028, "b": 5.23, "c": 6.726}, "sites": [["Sc", "4e", 0, 0.25, 0.6323], ["V", "4c", 0.25, 0.25, 0.25], ["Co", "4a", 0, 0, 0]], "relaxed_in": "r²SCAN", "starting_structure": "a calculated one from the Alexandria database"}, "values": {"mean_charges_e": {"Sc": 1.42, "V": 0.11, "Co": -1.53}, "mean_basin_volumes_Å3": {"Sc": 11.0, "V": 14.5, "Co": 18.7}}, "ground_state": {"method": "r²SCAN", "program": "our DFT code", "energy_above_hull_meV_per_atom": 95, "magnetic_order": "ferrimagnetic", "kind_of_order_is_decided_in_this_method": false}, "notes_on_the_results": {"notes": ["The remaining notes are on the crystal's structure and ground state.", "The magnetic order is undecided, since the lowest states are too close to rank with confidence. DFT often gives a metal weak moments that the real one lacks, so this one's may not be real."]}, "run_times": {"this_property": ["Our DFT code, r²SCAN single point with Bader charges (6 atoms, 10×10×10 k-mesh, spin-polarised): 2.5 min on 4 vCPUs (Intel Xeon)."]}}